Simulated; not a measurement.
{"formula": "RbSbOSe", "space_group": "Cc", "property": "orbital make-up of the electronic states", "method": {"name": "r²SCAN+rVV10, with Löwdin's projections of the states", "program": "our DFT code", "known_error": "In our tests on 61 crystals, our DFT code and VASP agreed within 0.05 eV on a centre and 1 point on a share nine times in ten, but another choice of orbitals often changes a share by 10 to 60% of itself, and typically moves a centre by 0.1 eV, or by 0.3 for an early metal's d and 0.7 for a metal's p."}, "notes": ["Our DFT code projects the states on free atoms' orbitals, made orthogonal by Löwdin's method, and our own script averages over energy, so counts and shares are approximate.", "A shell's centre is the mean energy of the middle 80% of its filled states, over all its element's atoms, and its marks are the means around their 10% and 90% points. Its count includes its share of the bonds, so a formally empty shell has one too.", "What a shell has below the lowest energy that is counted, as in the 2s bands of N, O and F, is left out, so its count can be short.", "Energies are from the valence-band top, and states are counted down to −12 eV, or −17 for Rb 4p and Sb 5s. A shell may have gaps between its marks, so its centre is a mean and needn't be a level. Weight in a distant band can pull a mark far out, and the centre too.", "The shares of the highest filled and the lowest empty state are means over any states that are degenerate with them. Those within 0.3 eV can differ, since a flatter band nearby can outweigh that state.", "The rest of the states lies in shells that aren't named, such as most elements' outer s, or in no orbital, as between the atoms. Most metals' empty p shells aren't projected on, so their neighbours' counts and shares take in part of that weight.", "These states are calculated without spin–orbit coupling, which would split Rb 4p, Sb 5p and Se 4p.", "The remaining notes are on the crystal's structure and ground state.", "The gap in r²SCAN+rVV10 is typically 20 to 30% too narrow, by our tests.", "With spin–orbit coupling a gap in r²SCAN+rVV10 is usually too narrow, so it needn't be nearer the real one than the gap without."], "structure": {"cell": {"a": 7.435, "b": 11.333, "c": 5.871, "beta": 113.4}, "sites": [["Rb", "4a", 0, 0.1314, 0], ["Sb", "4a", 0.0398, 0.4361, 0.7442], ["O", "4a", 0.2148, 0.4969, 0.0907], ["Se", "4a", 0.3119, 0.1159, 0.6549]], "relaxed_in": "r²SCAN+rVV10", "starting_structure": "a calculated one from the Open Quantum Materials Database"}, "values": {"filled_shells": {"Rb 4p": {"electrons_per_atom": 6.0, "centre_eV": -10.36, "lower_mark_eV": -10.5, "upper_mark_eV": -10.2}, "Sb 5s": {"electrons_per_atom": 1.6, "centre_eV": -7.43, "lower_mark_eV": -10.8, "upper_mark_eV": -1.4}, "Sb 5p": {"electrons_per_atom": 1.9, "centre_eV": -3.45, "lower_mark_eV": -5.9, "upper_mark_eV": -1.0}, "O 2p": {"electrons_per_atom": 5.0, "centre_eV": -3.66, "lower_mark_eV": -7.0, "upper_mark_eV": -1.4}, "Se 4p": {"electrons_per_atom": 4.8, "centre_eV": -1.17, "lower_mark_eV": -3.8, "upper_mark_eV": -0.2}}, "shares_within_0.3_eV_of_the_valence_band_top_percent": {"Se 4p": 81, "Sb 5s": 6, "Sb 5p": 5, "O 2p": 5, "the rest": 3}, "shares_within_0.3_eV_of_the_conduction_band_bottom_percent": {"Sb 5p": 57, "Se 4p": 14, "O 2p": 1, "the rest": 27}, "shares_of_the_highest_filled_state_percent": {"Se 4p": 82, "Sb 5s": 7, "Sb 5p": 5, "O 2p": 4, "the rest": 2}, "shares_of_the_lowest_empty_state_percent": {"Sb 5p": 66, "Se 4p": 11, "the rest": 23}}, "ground_state": {"method": "r²SCAN+rVV10", "program": "our DFT code", "energy_above_hull_meV_per_atom": 39, "magnetic_order": "none"}, "notes_on_the_results": {"notes": ["The highest energy at which Rb 4p holds most of the states is −10.21 eV, and the next band begins 0.80 eV above that."]}, "run_times": {"this_property": ["Our DFT code, r²SCAN+rVV10 single point with density of states (8 atoms, 5×5×5 k-mesh, 1,100-point k-mesh for the density of states): 99 s on 16 vCPUs (Intel Xeon)."]}}